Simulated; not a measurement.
{"formula": "CuZn2GaTe4", "space_group": "I-42m", "property": "large polarons", "method": {"name": "r²SCAN+rVV10, by Fröhlich's model and Feynman's solution of it, from the band masses, the Born charges and the vibrations at Γ, with the response to a field in r²SCAN", "program": "dft", "known_error": "In our tests on six simple semiconductors and halides, the electrons' coupling lay within 20% of the value that follows from measurements in five (listed by Devreese, arXiv:cond-mat/0004497) and was half of it in CuCl (whose measured phonon we took from memory), and holes, edges of d or f bands and compounds of Pb, Bi or Po weren't tested."}, "notes": ["Spin–orbit coupling is left out. Where an edge is made of the levels of Te, other than s levels, it can change that carrier's mass severalfold, and the other values change with the mass.", "Masses are in electron masses, at the polar phonons' energy from each band edge, and α is the Fröhlich coupling. The model leaves out short-range forces, which can trap a carrier whatever its α.", "Here k is in the reciprocal vectors of the cell that is given.", "The remaining notes are on the crystal's structure and ground state.", "r²SCAN+rVV10 puts Cu's and Ag's filled d levels too high, so such a compound's gap is typically 0.6 to 1.1 eV too narrow, and can close.", "With spin–orbit coupling a gap in r²SCAN+rVV10 is usually too narrow, so it needn't be nearer the real one than the gap without."], "caution": "Some of these results are doubtful; see the notes after them.", "values": {"electron_frohlich_coupling": null, "electron_polaron_binding_meV": null, "electron_polaron_mass_m_e": null, "hole_frohlich_coupling": 0.303, "hole_polaron_binding_meV": 7.5, "hole_polaron_mass_m_e": 0.47, "mean_longitudinal_polar_phonon_meV": 25}, "structure": {"cell": {"a": 6.043, "c": 12.049}, "sites": [["Cu", "2a", 0, 0, 0], ["Zn", "4d", 0, 0.5, 0.25], ["Ga", "2b", 0, 0, 0.5], ["Te", "8i", 0.245, 0.245, 0.1228]], "relaxed_in": "r²SCAN+rVV10", "starting_structure": "a calculated one from the Materials Project"}, "ground_state": {"method": "r²SCAN+rVV10", "program": "dft", "energy_above_hull_meV_per_atom": 5, "magnetic_order": "none"}, "notes_on_the_results": {"notes": ["ε∞ is 9.40 and ε₀ is 11.5, and 1/ε∞ − 1/ε₀, as a mean over directions, is 0.0196. The longitudinal polar modes that screen most lie at about 25 meV.", "Electrons, at Γ: the conductivity mass is 0.11, and α uses ⟨√m⟩² = 0.11. Summed over the polar modes, α is 0.15, and with a mean phonon of 25 meV the length √(ħ/2mω) is 38.1 Å. The polaron is bound by 3.7 meV, and its mass is 0.11. None of these numbers for the electrons counts as a value, since in r²SCAN+rVV10 another valley at the zone-boundary point k = (0.5, 0.5, 0), or a flat stretch of the band, lies within 0.05 eV of their edge, and the model leaves that out.", "Holes, at Γ: the conductivity mass is 0.44, and α uses ⟨√m⟩² = 0.43, over 3 bands. Summed over the polar modes, α is 0.30, and with a mean phonon of 25 meV the length √(ħ/2mω) is 19.0 Å. The polaron is bound by 7.5 meV, and its mass is 0.47. By direction and band, the masses run from about 0.085 to 1.3 or more, so one mass stands for them only roughly.", "Each band within 0.12 eV of an edge is calculated out to 0.4 Å⁻¹ from it, and interpolated smoothly between the calculated directions. The conductivity mass is from the carriers' mean squared speed in those bands, by Boltzmann's weights. Their kT is set to two fifths of the phonons' energy, so that a parabolic band's current would be carried at that energy.", "For the coupling and the range of masses, a band is taken as a parabola in each direction, which understates α and the polaron's mass where it flattens further out. Where it doesn't reach the phonons' energy, the parabola is fitted where it comes nearest to that, and is rough. In the coupling, a split-off band counts by its Boltzmann factor at 300 K, or is left out if it's over 0.04 eV away and flat in some direction. A polaron's mass is the conductivity mass times the factor that Feynman's whole solution gives for the ellipsoid that best fits its band.", "With so narrow a calculated gap, ε∞ and a light band's mass can be far off, and the polarons' values with them."]}, "run_times": {"this_property": ["r²SCAN+rVV10 finite-difference Γ-point phonons with their ground state (8 atoms, 5×5×5 k-mesh): 2.3 min on 16 vCPUs (AMD EPYC).", "r²SCAN DFPT permittivity and Born charges with their ground state (8 atoms, 5×5×5 k-mesh, 10×10×10 k-mesh for the field's response in a reduced basis): 2.4 min on 16 vCPUs (AMD EPYC).", "r²SCAN+rVV10 single point with band energies, 4 runs (8 atoms, 75 k-points): from 28 s (bands at 14 k-points) to 78 s (bands at 169 k-points) on 4 vCPUs (Intel Xeon), summing to 3.1 min.", "Together these used 88 vCPU-minutes."]}}